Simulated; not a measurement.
{"formula": "KAg2FeV2O8", "space_group": "P-3", "property": "magnetic ordering temperature, exchange couplings and magnons", "method": {"name": "r²SCAN+U (U = 2.5 eV on Fe and 1 eV on V) fit to collinear orders' energies, with a classical Monte Carlo", "program": "The DFT code and UppASD 6.0.2", "known_error": "On oxides and fluorides with a U it was mostly too low, and came within a quarter of the measured ordering temperature for 7 of 9 in our first test but only 1 of 11 in a second, where it gave 0.1 to 2 times the measured one, and it was far too high for a ferromagnetic iodide."}, "notes": ["These values belong to the calculated collinear order, which may well not be the real one, and another order would have others.", "The couplings are from the energies of collinear orders, with the relaxed crystal held. 6 runs were made, in cells of up to 28 atoms. The k-meshes have 32 to 36 points.", "They are fitted to E = −Σ J e·e over pairs of unit vectors, so a positive J favours parallel spins. There are 3 couplings, out to 9.1 Å, which take in those of longer bonds. They have as many terms as there are energies, so nothing tests the fit.", "The model leaves out anisotropy, which can hold a collinear order against a small gain.", "The Curie–Weiss temperature is much rougher than an ordering temperature, and can have the wrong sign where couplings compete.", "A coupling's neighbours are the number of such pairs that an atom of its first site has, on average.", "With the same couplings, quantum spins S would have mean-field and Curie–Weiss temperatures (S + 1)/S times as large as these classical ones.", "With a U the couplings and magnons may still be too strong. Classical spins order too low, which can hide that in the temperature.", "The remaining notes are on the crystal's structure and ground state.", "In our tests on oxides, the gap in r²SCAN with a U missed measured ones by 0.5 eV on average, and was about as often too wide as too narrow.", "r²SCAN+U can choose the wrong magnetic order, or give one to a crystal that really has none."], "caution": "Some of these results are doubtful; see the notes after them.", "values": {"neel_temperature_K": null, "mean_field_temperature_K": null, "curie_weiss_temperature_K": -5.9, "model_keeps_the_order": false, "magnon_bandwidth_meV": null, "mean_spins_with_what_they_induce_μB": {"Fe": 5.0}, "chief_couplings": [{"pair": "Fe–Fe", "distance_Å": 5.47, "neighbours": 6, "spins": "67% opposed", "J_meV": -0.22}, {"pair": "Fe–Fe", "distance_Å": 7.29, "neighbours": 2, "spins": "opposed", "J_meV": -0.04}, {"pair": "Fe–Fe", "distance_Å": 9.12, "neighbours": 6, "spins": "33% opposed", "J_meV": -0.02}]}, "measured": ["The measured magnetic order is antiferromagnetic, helical, with k ≈ (1/3, 1/3, 0.39), by neutron diffraction, at low temperature (Amuneke et al., Chemistry of Materials, 2014).", "The measured Néel temperature is about 3 K, by thermodynamic measurements (Amuneke et al., Chemistry of Materials, 2014).", "The measured Weiss temperature is about −20 K, from the magnetic susceptibility, on a powder (Amuneke et al., Chemistry of Materials, 2014).", "A real order can be non-collinear, or repeat over a longer distance than any of the few arrangements that are calculated.", "A measured Weiss temperature is the intercept of a fit, and depends on the range that is fitted and on the crystal field as well as on the exchange.", "Measured: Curie-Weiss temperature -20 K (roughly, from the magnetic susceptibility, on a powder)."], "structure": {"cell": {"a": 5.471, "c": 7.291}, "sites": [["K", "1a", 0, 0, 0], ["Ag", "2d", "1/3", "2/3", 0.2806], ["Fe", "1b", 0, 0, 0.5], ["V", "2d", "1/3", "2/3", 0.7365], ["O", "2d", "1/3", "2/3", 0.9629], ["O", "6g", 0.0824, 0.3308, 0.6614]], "relaxed_in": "r²SCAN+U (U = 2.5 eV on Fe and 1 eV on V)", "starting_structure": "a calculated one from the Materials Project"}, "ground_state": {"method": "r²SCAN+U", "program": "dft", "energy_above_hull_meV_per_atom": 0, "magnetic_order": "antiferromagnetic"}, "notes_on_the_results": {"notes": ["All of one atom's couplings add up to: Fe +0.48 meV. In such a sum each counts as positive where it favours this order. In the model, parallel spins lie 1.0 meV per spin above this order, with the structure held.", "Cooled in UppASD, the model ends in a spiral or canted state, 0.15 meV per spin below this order. That gain is 37.7% of the cooled state's energy. In that state the Fe–Fe pairs at 5.47 Å that are parallel in this order have a mean cosine of −0.50, and the Fe–Fe pairs at 5.47 Å that are opposed in this order have a mean cosine of −0.50.", "In a classical Monte Carlo (UppASD) the cooled state orders at 1.6 K, against 3.0 K in mean field. Since that state isn't the collinear order that was calculated, neither of its temperatures is given as a value."]}, "run_times": {"this_property": ["r²SCAN+U single point, 6 runs (28 atoms, spin-polarised): from 8 s (36 k-points) to 21 s (32 k-points) on 16 vCPUs, summing to 84 s.", "UppASD, classical Heisenberg Monte Carlo temperature scan with the model's ground state (2 spins and 14 couplings per cell, supercells of some thousands of spins): 51 s on 16 vCPUs (AMD EPYC).", "Together these used 36 vCPU-minutes."]}}